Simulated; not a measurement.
{"property": "capture of carriers at a defect's level", "host": "Hf₀.₅Zr₀.₅O₂ in hafnia's polar orthorhombic form, with Hf and Zr in alternate (001) planes", "formula": "HfZrO4", "space_group": "Pc", "defect": "N on a site of O next to a vacancy of O", "symbol": "N_O–v_O", "level": "(-2/-3)", "lies_on": "site 3 of O's 4 kinds (2 Hf and 2 Zr at a mean 2.19 Å in the crystal) and site 4 of O's 4 kinds (2 Hf and 2 Zr at a mean 2.19 Å in the crystal)", "method": "Every value is calculated by DFT, and not measured, in our plane-wave PAW DFT code. Each is under its method's name: the screened hybrid HSE06; DD-r²SCAN, which is r²SCAN with a share of 1/ε∞ = 0.205 of unscreened exact exchange; the middle-range hybrid HISS; or plain r²SCAN, whose gap is too narrow. The cell has 144 sites, on r²SCAN's lattice, with one mean-value k-point and smooth cutoffs centred on 510 eV (HSE06 and HISS) and 540 eV (DD-r²SCAN and r²SCAN). Each charge's start came from a search of many sites, shapes and spins in r²SCAN and HSE06, on an earlier build. HSE06 relaxed those starts. To find two states that a downhill path joins, one charge's structure is then given the other charge and relaxed. Each method relaxed both states at those spins, and followed each along the line through the minima, with closed shells kept unpolarised. Lower electronic states were searched for at both minima's structures, and not at the other points. The points take a looser SCF tolerance than the default, which moved a test's energy by under 0.2 meV. Where the carrier leaves its orbital on the defect, the difference of the two curves is extended as a straight line. Levels have Kumagai and Oba's correction (Phys. Rev. B 89, 195205), and count from that method's own band edges. The ions beyond the cell are added, as a second vibration that a point charge displaces, to the relaxation energies, Huang–Rhys factors, light, barriers and cross-sections. Cross-sections follow Alkauskas, Yan and Van de Walle (Phys. Rev. B 90, 075202), on each method's anharmonic curves. All take HSE06's electron–phonon coupling with the bands within 26 meV of the edge, uncorrected for the cell's charge, and a point charge's Sommerfeld factor at HSE06's harmonic mean mass. That analysis is by our own code. There is no spin–orbit coupling, dispersion term, vibrational entropy or narrowing of the gap by vibrations.", "lab_check": {"result": "This kind missed most of the marks that were set before it was compared with measurements. Only its levels passed. The figures are HSE06's, mostly for Si, Ge and GaN, and no gate oxide or silicon nitride was checked.", "levels": "Passed in HSE06 and DD-r²SCAN, and missed in the other two. 55 of 57 were found, and missed by 0.13 eV on average (10% of the gap), and by up to 0.67. DD-r²SCAN's missed by 0.13, HISS's by 0.18 and r²SCAN's by 0.28. Differences within a host missed by 0.14 eV, which is 90% of their mean size, though those over 0.2 eV had the right sign in 93% of pairs. The only three in oxides (Ga₂O₃ and ZnO) were all about 0.4 eV too shallow (34 to 71% of their depth). HSE06's gaps of GaN and AlN are 8% too narrow, and the other hybrids' 5 to 16% too wide. Oxides' gaps may be further off.", "relaxation_energies": "Missed. 20 were too large by 0.17 eV on average (53% of the measured mean), as an offset and not a factor, and the other hybrids' were larger still. In GaN about 0.07 eV of that comes from how the measured ones are defined. Changes within a host were good to 28%, and those over 0.1 eV had the right sign in 96% of pairs. Ten phonon energies were 37% too low, largely as they leave out the ions beyond the cell.", "light": "Missed. All 16 energies were too low, by 0.45 eV on average (17%; DD-r²SCAN's missed by 12% and HISS's by 11%) and by up to 1.3 in ZnO, though changes over 0.2 eV within a host all had the right sign. Ten widths in GaN were within 11% on average, but their order was unreliable.", "cross_sections": "Missed badly. 30 of 44 got a value. The 16 that release under three times their relaxation energy were off by a median factor of 10, and by up to 10⁵. The other 14 were off by a median factor of about 6,000, and by up to 10¹⁰ or more, nearly all too low, as were all 7 at attractive centres.", "barriers": "Missed. The cross-sections' own had a value for only 11, which missed by 0.02 eV on average, or as much as their size. Of the 16 classical barriers on the curves, 8 were under 0.1 eV, and the rest were 0.12 to 2.3 eV. So a high barrier or a small cross-section here doesn't show that the real capture is slow."}, "known_error": "A random sample, of 69 levels of 25 defects, was repeated in HSE06 in a cell about twice as large, at one k-point. In gaps over 2 eV the levels moved by 0.3% of the gap on average, the relaxation energies by 1.5% of their mean and the barriers by 5% of theirs. In narrower gaps those were 1.3%, 7% and 27%, the last mostly in a few cases. Cross-sections typically moved under twofold, but at worst by over 10⁵ (in Ge). By the later, fuller set of those repeats, about one in nine distances between the minima, and one in seven Huang–Rhys factors, moved by 10% or more. Searching 26 crossings in all coordinates changed their barriers by about 20% of their mean, and lowered 5 by over 0.1 eV. In a small cell, VASP's HSE06 repeated 172 sums of the two relaxation energies to 0.3% of their mean in the wider gaps, and to 0.5% in the narrower. In one more it ended in another electronic state, and was 55% higher. A barrier that rests on an extended curve is rough. Searching 61 defects again, with three times the random moves, found a lower state at 7 of their 183 stable charges (4%).", "definitions": "Q is the mass-weighted distance along the straight line from the higher charge's minimum (x = 0) to the lower's (x = 1). A charge's relaxation energy is its energy at the other's structure above its own minimum. Its phonon energy is from the cell's curvature along Q about that minimum, and its Huang–Rhys factor counts the phonons in its relaxation. A barrier on the curves is the least classical energy at which the two states meet, with the carrier at its band's edge. Tunnelling or a crossing off the line can make a real activation energy far lower, and a repulsive centre's field adds to it. Marcus's is (released − λ)²/4λ, for the mean relaxation energy λ, where the two are within twofold. A capture is inverted if it releases more than the final charge's relaxation energy. Light's energies are vertical ones, between the level and that band's edge. They're given where they lie in the gap and both charges keep the carrier on the defect, and don't show that it glows. A width is at half height, for a Gaussian. It takes one vibration along the line for all those in the cell, and so is narrower than they would give wherever soft and stiff ones both take part. A cross-section is for direct capture by many phonons alone, into one final structure, and is the coefficient over √(3kT/m), with the density-of-states mass. It leaves out capture through excited or hydrogen-like states, other vibrations, Auger capture and light, so a real one can be far larger. The carrier is taken to be in its band, though many oxides trap holes by themselves. A host's atom between the sites, with an empty site beside it, has sometimes just swung aside by about 1 Å, with its bonds whole. A small v is a vacancy.", "notes_with_values_in_HSE06_unless_they_name_another_method": ["In this host HSE06 traps a hole with no defect, about 0.35 eV from its band's edge. So a defect binds one only by as much as its level is deeper than that.", "Some of these results are doubtful; see the notes after them."], "band_gap_eV": {"HSE06": 5.62, "DD-r²SCAN": 6.33, "HISS": 6.49, "r²SCAN": 4.47}, "level_above_valence_band_eV": {"HSE06": 5.53, "DD-r²SCAN": 6.0, "HISS": 6.31, "r²SCAN": 4.71}, "distance_between_the_minima_u½Å": {"HSE06": 3.12, "DD-r²SCAN": 2.98, "HISS": 3.04, "r²SCAN": 2.68}, "longest_move_of_an_atom_Å": {"HSE06": 0.28, "DD-r²SCAN": 0.25, "HISS": 0.25, "r²SCAN": 0.24}, "part_of_each_relaxation_energy_from_ions_beyond_the_cell_eV": 0.29, "states": [{"charge": -2, "net_spin_μB": 1, "structure_in_HSE06": "One N lies on a 4-fold site of O, with 2 Hf at 2.08 to 2.13 Å, 2 Zr at 2.09 to 2.20 Å and 3 O at 2.64 to 2.69 Å. A 4-fold site of O is empty, 2.48 Å from the N.", "relaxation_energy_eV": {"HSE06": 0.81, "DD-r²SCAN": 0.8, "HISS": 0.85, "r²SCAN": 0.65}, "phonon_energy_meV": {"HSE06": 21, "DD-r²SCAN": 22, "HISS": 23, "r²SCAN": 20}, "Huang_Rhys_factor": {"HSE06": 28.0, "DD-r²SCAN": 27.0, "HISS": 29.0, "r²SCAN": 21.0}}, {"charge": -3, "net_spin_μB": 0, "structure_in_HSE06": "One N lies on a 4-fold site of O, with 2 Hf at 2.08 to 2.13 Å, 2 Zr at 2.08 to 2.19 Å and 2 O at 2.63 to 2.69 Å. A 4-fold site of O is empty, 2.52 Å from the N. Of the host's other atoms, these have drawn together: O–Zr from 3.23 to 2.57 Å.", "relaxation_is_a_rough_one_from_an_extended_curve_in": "r²SCAN", "relaxation_energy_eV": {"HSE06": 0.63, "DD-r²SCAN": 0.66, "HISS": 0.72, "r²SCAN": 0.46}, "phonon_energy_meV": {"HSE06": 20, "DD-r²SCAN": 21, "HISS": 22, "r²SCAN": 17}, "Huang_Rhys_factor": {"HSE06": 21.0, "DD-r²SCAN": 21.0, "HISS": 23.0, "r²SCAN": 14.0}}], "electron_capture": {"reaction": "N_O–v_O(-2) + e⁻ → N_O–v_O(-3)", "centre": "repulsive", "energy_released_eV": {"HSE06": 0.09, "DD-r²SCAN": 0.33, "HISS": 0.18, "r²SCAN": -0.25}, "barrier_on_the_curves_eV": {"DD-r²SCAN": 0.05}, "Marcus's_barrier_eV": {"HSE06": 0.14, "DD-r²SCAN": 0.05, "HISS": 0.12, "r²SCAN": 0.29}, "absorbed_light_that_frees_the_carrier_eV": {"HSE06": 0.89, "DD-r²SCAN": 1.14, "HISS": 1.03, "r²SCAN": 0.41}, "direct_multiphonon_cross_section_at_300_K_cm²": {"HSE06": 1.7e-20, "DD-r²SCAN": 6.7e-19, "HISS": 3.9e-20, "r²SCAN": 9.1e-24}, "its_range_among_the_hybrids_in_decades": 1.6, "in_HSE06": {"coupling_eV_per_u½Å": 0.017, "coupling_taken_at": "N_O–v_O(-3)", "Sommerfeld_factor_at_300_K": 0.0004, "coefficient_at_300_K_cm³_per_s": 1.5e-13, "cross_section_cm²": {"150 K": 1e-22, "450 K": 1.7e-19}, "its_activation_energy_near_300_K_eV": 0.16}}, "hole_capture": {"reaction": "N_O–v_O(-3) + h⁺ → N_O–v_O(-2)", "centre": "attractive", "energy_released_eV": {"HSE06": 5.53, "DD-r²SCAN": 6.0, "HISS": 6.31, "r²SCAN": 4.71}, "barrier_on_the_curves_eV": {"HSE06": "over 2.5", "DD-r²SCAN": "over 2.5", "HISS": "over 2.5", "r²SCAN": "over 2.5"}, "Marcus's_barrier_eV": {"HSE06": "over 2.5", "DD-r²SCAN": "over 2.5", "HISS": "over 2.5", "r²SCAN": "over 2.5"}, "emitted_light_eV": {"HSE06": 4.73, "DD-r²SCAN": 5.2, "HISS": 5.46, "r²SCAN": 4.06}, "its_width_at_0_K_eV": {"HSE06": 0.45, "DD-r²SCAN": 0.45, "HISS": 0.45, "r²SCAN": 0.43}, "doubts_on_the_cross_section": "In HSE06 the capture releases over three times its relaxation energy, where one vibration gives far too little, and other routes usually take over. An attractive centre often captures much faster through its hydrogen-like states.", "direct_multiphonon_cross_section_at_300_K_cm²": {"HSE06": "under 1e-24", "DD-r²SCAN": "under 1e-24", "HISS": "under 1e-24", "r²SCAN": "under 1e-24"}, "in_HSE06": {"coupling_eV_per_u½Å": 0.018, "coupling_taken_at": "N_O–v_O(-3)", "Sommerfeld_factor_at_300_K": 27.0}}, "agreement_between_methods": {"the_level_lies": {"in the gap's upper half": "HSE06, DD-r²SCAN and HISS", "outside the gap": "r²SCAN"}, "the_lower_barrier_on_the_curves_is": {"the electron's": "HSE06, DD-r²SCAN, HISS and r²SCAN"}, "the_electron's_capture_is": {"not inverted": "HSE06, DD-r²SCAN, HISS and r²SCAN"}, "the_hole's_capture_is": {"inverted": "HSE06, DD-r²SCAN, HISS and r²SCAN"}, "range_of_λ_among_the_hybrids_as_percent_of_its_mean": 9}, "atoms_in_HSE06": {"orbital_that_takes_the_carrier": "By Löwdin's projections at x = 0.5 and one k-point, which can make like atoms differ, it has 28% on Zr1 (mostly d), 20% on Hf2 (mostly d), 14% on Hf1 (mostly d) and 10% on Zr4 (mostly d), and 6% on the half of the atoms that is furthest from the defect.", "bonds_and_near_distances_that_change_most_Å_from_-2_to_-3": ["O4–Zr5 2.959 → 2.573", "O8–Hf2 2.408 → 2.597", "Hf2–Zr1 3.238 → 3.096", "Hf1–Hf2 3.337 → 3.196", "Hf1–Zr1 3.309 → 3.210", "Zr5–O12 2.169 → 2.262", "O10–Hf3 2.320 → 2.405", "O11–Zr5 2.313 → 2.373", "Hf1–O9 2.221 → 2.277"], "shortest_distances_between_a_vacancy's_neighbours_Å": ["Hf–Zr 3.24 → 3.10 (3.42 in the perfect crystal)", "Hf–Zr 3.31 → 3.21 (3.48 in the perfect crystal)", "Hf–Hf 3.34 → 3.20 (3.53 in the perfect crystal)", "Zr–Hf 3.44 → 3.38 (3.48 in the perfect crystal)", "Zr–Zr 3.49 → 3.47 (3.54 in the perfect crystal)", "Zr–Hf 3.87 → 3.83 (3.91 in the perfect crystal)"], "columns": "atom | place at x = 0, in Å from the defect's middle | move to x = 1, in Å | moments at x = 0 and 1, in μB | Bader charges likewise", "nearest_atoms": ["N1 | -0.09 0.00 -1.24 | 0.00 0.01 -0.04 | 0.01 0.00 | -1.79 -1.79", "Hf1 | 1.42 -0.89 -0.02 | -0.02 0.07 0.02 | 0.10 0.00 | 2.43 2.34", "Zr1 | 1.10 1.31 2.43 | 0.00 -0.01 -0.04 | 0.32 0.00 | 1.86 1.76", "Hf2 | -1.06 1.35 0.02 | 0.11 0.00 0.06 | 0.16 0.00 | 2.41 2.15", "Zr2 | -1.45 -0.95 -2.50 | -0.01 0.01 -0.01 | 0.01 0.00 | 2.68 2.67", "Zr3 | 1.10 1.34 -2.53 | -0.01 -0.01 -0.04 | 0.01 0.00 | 2.69 2.69", "Zr4 | -1.51 -0.99 2.51 | -0.01 0.02 -0.02 | 0.12 0.00 | 2.44 2.33", "O1 | -0.11 0.01 3.75 | 0.01 -0.01 0.00 | 0.01 0.00 | -1.42 -1.41", "O2 | -0.64 2.35 1.82 | -0.01 0.01 0.05 | 0.02 0.00 | -1.39 -1.39", "O3 | -2.52 0.36 1.23 | -0.02 0.02 -0.03 | 0.01 0.00 | -1.41 -1.41", "O4 | 0.52 2.55 -0.90 | -0.13 0.14 -0.20 | 0.03 0.00 | -1.39 -1.40", "O5 | 0.09 0.01 -3.87 | 0.00 -0.01 -0.03 | 0.00 0.00 | -1.39 -1.39", "O6 | 2.74 0.33 1.24 | 0.04 -0.02 0.01 | 0.02 0.00 | -1.40 -1.40", "O7 | 2.57 0.43 -1.29 | 0.00 0.02 -0.02 | 0.00 0.00 | -1.39 -1.40", "O8 | -2.80 0.34 -1.30 | -0.05 -0.05 -0.05 | 0.00 0.00 | -1.38 -1.37", "O9 | 3.19 -1.99 -0.77 | 0.00 0.01 -0.01 | 0.00 0.00 | -1.38 -1.38", "Zr5 | -1.47 4.02 -2.52 | 0.06 -0.08 0.08 | 0.01 0.00 | 2.73 2.72", "Hf3 | 1.48 4.07 -0.02 | -0.01 -0.06 0.03 | 0.01 0.00 | 2.76 2.74", "Zr6 | -1.50 4.05 2.52 | -0.01 0.01 0.01 | 0.02 0.00 | 2.72 2.70", "O10 | -0.14 5.13 -1.29 | -0.03 0.06 0.00 | 0.00 0.00 | -1.39 -1.38", "O11 | 0.11 5.07 -3.84 | 0.03 0.00 0.01 | 0.00 0.00 | -1.39 -1.39", "O12 | -2.52 5.41 -3.82 | 0.02 -0.02 0.02 | 0.00 0.00 | -1.39 -1.40"]}, "curves_in_HSE06": {"columns": "x | Q in u½Å | the cell's energy in eV above its own minimum, of N_O–v_O(-2) | of N_O–v_O(-3). Brackets mark a point that the curve leaves out, as one charge's electrons are changing their state there or before it, and a dash one that wasn't obtained.", "points": ["-2.26 | -7.05 | 2.773 | –", "-1.66 | -5.19 | 1.358 | –", "-1.05 | -3.28 | 0.593 | (0.976)", "-0.52 | -1.62 | 0.145 | (0.637)", "0.00 | 0.00 | 0.000 | 0.340", "0.25 | 0.78 | 0.032 | 0.207", "0.50 | 1.56 | 0.130 | 0.099", "0.75 | 2.34 | 0.291 | 0.027", "1.00 | 3.12 | 0.521 | 0.000", "1.58 | 4.94 | 1.360 | 0.190", "2.00 | 6.26 | 2.306 | 0.649", "2.40 | 7.50 | 3.568 | 1.451", "2.77 | 8.66 | 5.209 | 2.662"]}, "host_crystal": {"primitive_cell_Å": ["0.0000 5.0511 0.0000", "-0.0077 0.0000 5.0781", "5.2654 0.0000 -0.0080"], "supercell_matrix": [[-2, 1, -1], [1, -2, -1], [-1, -2, 1]], "nearest_image_Å": 12.5, "means_over_directions_in_r²SCAN": {"optical_permittivity": 4.88, "static_permittivity": 23.6, "mean_longitudinal_optical_phonon_meV": 83}, "masses_of_one_band_and_valley_in_HSE06": {"electron": {"density_of_states": 1.8, "harmonic_mean": 1.8}, "hole": {"density_of_states": 2.5, "harmonic_mean": 1.7}}}, "notes_on_the_results": {"notes_with_values_in_HSE06_unless_they_name_another_method": ["This N_O–v_O(-3) lies 0.20 eV above the lowest that was found at that charge, which lies on site 2 of O's 4 kinds (2 Hf and 1 Zr at a mean 2.11 Å in the crystal) and site 2 of O's 4 kinds (2 Hf and 1 Zr at a mean 2.11 Å in the crystal). The level between the two charges' lowest states, which needs a change of site, is at 5.34 eV from the valence band's edge.", "In the search for starts this pair at -2 and -3 lay above its separated parts at every Fermi level, so there it isn't bound, and would last only while they can't move.", "In r²SCAN the level lies outside the gap, so one of the two charges would give up its carrier to a band.", "With no defect, this host traps electrons in HSE06, and this level is little deeper than that, if at all. "]}, "run_times": ["HSE06 relaxation and search for lower electronic states in our DFT code, 4 runs (143 atoms): 34 to 39 s each on one H100.", "HSE06 in our DFT code: both charges' relaxations, the points of both curves, and the searches for lower electronic states (143 atoms): 254 s on one H100.", "HSE06 relaxation of the perfect supercell, and band edges in the primitive cell, in our DFT code (144 atoms): 24 s on one H200.", "HSE06 electron–phonon couplings with the band edges in our DFT code (143 atoms): 76 s on one H100.", "DD-r²SCAN in our DFT code: both charges' relaxations, the points of both curves, and the searches for lower electronic states (143 atoms): 385 s on one H100.", "DD-r²SCAN relaxation of the perfect supercell, and band edges in the primitive cell, in our DFT code (144 atoms): 24 s on one H200.", "HISS in our DFT code: both charges' relaxations, the points of both curves, and the searches for lower electronic states (143 atoms): 394 s on one H100.", "HISS relaxation of the perfect supercell, and band edges in the primitive cell, in our DFT code (144 atoms): 34 s on one H200.", "r²SCAN in our DFT code: both charges' relaxations, the points of both curves, and the searches for lower electronic states (143 atoms): 1,144 s on 32 vCPUs (Intel Xeon 6975P-C).", "r²SCAN relaxation of the perfect supercell, and band edges in the primitive cell, in our DFT code (144 atoms): 17 s on 32 vCPUs (AMD EPYC)."]}